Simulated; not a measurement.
{"formula": "Ba4Au3", "space_group": "R-3m", "property": "relaxed structure and formation energy", "method": {"name": "r²SCAN", "program": "dft", "known_error": "On alloys and other crystals with few anions or none in our tests, it missed measured formation enthalpies by 0.05 eV per atom and volumes by 1.5% on average. Its competing phases and elements may have used any of our builds. Put on one zero, their energies agreed within 0.13 meV per atom in nine of ten, but about one magnetic run in fifty ended in another state."}, "notes": ["A learned potential took the relaxation's first steps, and DFT finished it. No distortion of lower symmetry was looked for, except any that an order of spins or orbitals brings, so the crystal may be unstable against one.", "The values with spin–orbit coupling rest on a further run, with no atom moved. All the others leave it out.", "The hull is built from a list of measured and predicted phases of these elements, in the same method. Most of those were relaxed by a learned potential and then loosely by DFT, which in a few left the potential's cell as it was.", "In our tests the cohesive energies of 22 transition metals missed by 0.4 eV per atom on average, and a compound carries its elements' errors in proportion.", "The states at the Fermi level are averaged over about 0.1 eV.", "A label such as Ba1 counts that element's sites, in the structure's order.", "The formation energy is relative to bcc Ba and fcc Au."], "values": {"formation_energy_eV_per_atom": -0.675, "energy_above_hull_meV_per_atom": 20, "cohesive_energy_eV_per_atom": 3.31, "band_gap_eV": 0.0, "states_at_fermi_level_per_eV_per_atom": 0.74, "unenhanced_sommerfeld_coefficient_mJ_per_K2_per_mol_of_atoms": 1.74, "density_g_per_cm3": 7.44, "volume_Å3_per_atom": 36.33, "magnetic_order": "none", "formation_energy_with_spin_orbit_eV_per_atom": -0.67, "band_gap_with_spin_orbit_eV": 0.0, "states_at_fermi_level_with_spin_orbit_per_eV_per_atom": 0.75, "dimensions_of_bonding": 3, "is_polar": false, "nearest_neighbours_Å": {"Ba–Au": 3.39}, "neighbours": {"Ba1": "5 Au (3 at 3.39, 1 at 3.41 and 1 at 3.44 Å) and 6 Ba (3 at 3.99 and 3 at 4.08 Å)", "Ba2": "7 Au (3 at 3.43, 3 at 3.52 and 1 at 3.53 Å) and 6 Ba (3 at 3.91 and 3 at 3.99 Å)", "Au1": "8 Ba (2 at 3.41 and 6 at 3.43 Å) [cube]", "Au2": "8 Ba at 3.39 to 3.53 Å [cube]"}, "lowest_mixture_of_other_formulas": [{"formula": "Ba3Au2", "space_group": "R-3", "share_of_atoms": 0.714, "formation_energy_eV_per_atom": -0.657, "structure_is_from": "the Materials Project"}, {"formula": "BaAu", "space_group": "Pnma", "share_of_atoms": 0.286, "formation_energy_eV_per_atom": -0.789, "structure_is_from": "the Materials Project"}], "energy_above_that_mixture_meV_per_atom": 20}, "structure": {"cell": {"a": 5.624, "c": 27.855}, "sites": [["Ba", "6c", 0, 0, 0.1223], ["Ba", "6c", 0, 0, 0.3725], ["Au", "3a", 0, 0, 0], ["Au", "6c", 0, 0, 0.2456]], "relaxed_in": "r²SCAN", "before_relaxation": {"source": "a calculated one from the Alexandria database", "space_group": "R-3m", "cell": {"a": 5.69, "c": 28.207}, "sites": [["Ba", "6c", 0, 0, 0.1226], ["Ba", "6c", 0, 0, 0.3725], ["Au", "3a", 0, 0, 0], ["Au", "6c", 0, 0, 0.2451]]}}, "notes_on_the_results": {"notes": ["Another structure of this formula, one from Alexandria in space group C2/m, lies 3 meV per atom above the crystal, which counts as a tie, and its volume is about 16% larger.", "No lower state came from starting with parallel or opposed spins. The first, coarse run had moments, which died in the relaxation."]}, "run_times": {"relaxation_and_ground_state": ["The learned potential PET-MAD, first guess at the structure, which DFT may not use (7 atoms): 21 s on 4 vCPUs (Intel Xeon).", "r²SCAN single point, 7 runs (7 atoms): from 8 s (200 k-points, light settings) to 21 s (196 k-points, spin-polarised, light settings) on 4 vCPUs, summing to 99 s.", "r²SCAN single point, 4 runs (14 atoms, spin-polarised, light settings): from 7 s to 14 s (both of those: 98 k-points) on 16 vCPUs, summing to 43 s.", "r²SCAN relaxation, 2 runs (7 atoms): 9 s (392 k-points, 4 steps) and 12 s (196 k-points, spin-polarised, 5 steps) on 16 vCPUs (AMD EPYC).", "r²SCAN single point with band energies (7 atoms, 196 k-points, bands at 98 k-points): 22 s on 4 vCPUs (AMD EPYC).", "r²SCAN single point with density of states (7 atoms, 108 k-points, 864-point k-mesh for the density of states): 15 s on 4 vCPUs (AMD EPYC).", "r²SCAN+SOC single point with density of states (7 atoms, 108 k-points, 864-point k-mesh for the density of states): 18 s on 16 vCPUs (AMD EPYC).", "Together these used 32 vCPU-minutes."]}}